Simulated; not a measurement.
{"formula": "Sr2CuIn3", "space_group": "Fmmm", "property": "orbital make-up of the electronic states", "method": {"name": "r²SCAN, with Löwdin's projections of the states", "program": "our DFT code", "known_error": "In our tests on 61 crystals, our DFT code and VASP agreed within 0.05 eV on a centre and 1 point on a share nine times in ten, but another choice of orbitals often changes a share by 10 to 60% of itself, and typically moves a centre by 0.1 eV, or by 0.3 for an early metal's d and 0.7 for a metal's p."}, "notes": ["Our DFT code projects the states on free atoms' orbitals, made orthogonal by Löwdin's method, and our own script averages over energy, so counts and shares are approximate.", "A shell's centre is the mean energy of the middle 80% of its filled states, over all its element's atoms, and its marks are the means around their 10% and 90% points. Its count includes its share of the bonds, so a formally empty shell has one too.", "Energies are from the Fermi level, and states are counted down to −12 eV, or −17 for In 5s and In 5p. A shell may have gaps between its marks, so its centre is a mean and needn't be a level. Weight in a distant band can pull a mark far out, and the centre too.", "Densities of states are of both spins, and are converged to about 5%, except beside narrow peaks and in dips. Those at the Fermi level are averaged over about 0.1 eV, so beside a steep edge they take in its tail.", "The rest of the states lies in shells that aren't named, such as most elements' outer s, or in no orbital, as between the atoms. Most metals' empty p shells aren't projected on, so their neighbours' counts and shares take in part of that weight.", "The empty d shell of Sr is projected on for the shares, and not for the counts.", "The d shell of Sr is wide enough to take in part of the neighbours' states, so its weight at the Fermi level can be too high.", "These states are calculated without spin–orbit coupling, which would split In 5p."], "caution": "The crystal's structure or ground state is in some doubt; see the notes after the results.", "structure": {"cell": {"a": 8.248, "b": 9.758, "c": 16.927}, "sites": [["Sr", "8f", 0.25, 0.25, 0.25], ["Sr", "8g", 0.2489, 0, 0], ["Cu", "8i", 0, 0, 0.1672], ["In", "8i", 0, 0, 0.3254], ["In", "16m", 0, 0.2391, 0.0875]], "relaxed_in": "r²SCAN", "starting_structure": "a guess, made by putting other elements into a known structure and scaling its cell"}, "values": {"filled_shells": {"Cu 3d": {"electrons_per_atom": 9.8, "centre_eV": -2.55, "lower_mark_eV": -2.8, "upper_mark_eV": -2.2}, "In 5s": {"electrons_per_atom": 1.4, "centre_eV": -5.44, "lower_mark_eV": -7.2, "upper_mark_eV": -2.1}, "In 5p": {"electrons_per_atom": 2.6, "centre_eV": -1.78, "lower_mark_eV": -5.1, "upper_mark_eV": -0.3}}, "states_at_the_fermi_level_per_eV_per_atom": 0.51, "mean_states_per_eV_per_atom_in_ranges_from_the_fermi_level": {"−1.5 to 0 eV": 0.59, "−0.3 to 0 eV": 0.58, "0 to 0.3 eV": 0.38, "0 to 1.5 eV": 0.43}, "shares_at_the_fermi_level_percent": {"In 5p": 59, "Sr 4d": 30, "Cu 3d": 4, "In 5s": 2, "the rest": 5}, "states_at_the_fermi_level_per_eV_per_atom_of_its_element": {"Sr 4d": 0.46, "Cu 3d": 0.13, "In 5s": 0.021, "In 5p": 0.59}}, "ground_state": {"method": "r²SCAN", "program": "our DFT code", "energy_above_hull_meV_per_atom": 78, "magnetic_order": "none"}, "notes_on_the_results": {"notes": ["Within 1.5 eV of the Fermi level the density of states, per eV and atom and averaged over about 0.1 eV, is highest (0.77) at −0.55 eV. It stays above half of that from −1.88 to +0.13 eV, which reaches beyond those 1.5 eV. Within 1.5 eV of the Fermi level it is lowest (0.35) at +0.20 eV.", "The remaining notes are on the crystal's structure and ground state.", "Another structure of this formula, one from Alexandria in space group Cm, lies 28 meV per atom below the crystal."]}, "run_times": {"this_property": ["Our DFT code, r²SCAN single point with density of states, 2 runs (12 atoms, 6×6×6 k-mesh, 11×11×11 k-mesh for the density of states): 69 s each on 16 vCPUs (Intel Xeon).", "Of these, the runs added for the analysis of the shells (methods run: r²SCAN) used 18 vCPU-minutes.", "Of these, the runs added for the analysis of the Fermi level (methods run: r²SCAN) used 18 vCPU-minutes.", "A calculation may also rest on runs that weren't added for it."]}}